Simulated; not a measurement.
{"material": "In(101) on MoN-ended MoN(11−20) (δ-MoN structure)", "family": "metal films on conducting carbides and nitrides", "design": {"metal": "In(101)", "substrate": "MoN(11-20):MoN"}, "interface": "In(101) on MoN-ended MoN(11−20) (δ-MoN structure)", "metal_structure": "body-centred tetragonal", "model": "A clean film on a clean face, at 0 K. It is strained to a common cell with at least six of its atoms to a layer, and never to a smaller one or a multiple of that, even where the two lattices match, so it usually meets the face at many different sites. The work of adhesion is the work to part them, or twice the metal's surface energy if that is less. The contact angle follows from it by the Young–Dupré equation.", "method": "r²SCAN+rVV10 with PAW at 450 eV, in the DFT code. The learned potential PET-MAD searched for the face's reconstruction and the film's placing, and DFT relaxed the lowest that it found, with the ceramic's lower half held and the film's outer layers rigid. There is no dipole correction. Each material's crystal and surface energy, and an insulator's band edges, were calculated once beforehand, and aren't among this design's timed runs.", "check_against_measurements": {"summary": "The work of adhesion was compared with published wetting, mostly read at second hand (Samsonov 1980, Xiao 1996, Nicholas 1998, Frage 2002, and others). Nearly all is of liquid drops, whose works were divided by 0.78, the median ratio of the liquids' measured tensions to the calculated surface energies. Only six pairs on these crystals were scored, too few for a verdict. Changes between Ag, Cu, Co and Ni on TiN were 0.89 J/m² off, against 1.68 for predicting none. The one change of substrate was 2.7 J/m² off, against a single doubtful angle for Co on ZrN, so the least change is supported only for a change of metal. On TiN and TiC, Ag, Cu, Co and Sn came out 0.5 to 1.2 J/m² too high. Pairs that reacted in the laboratory or were disputed were left out, though some are allowed here, such as Co on TiC. The angle was not scored, and the height is unchecked. Those six are all on the rock salt structure. Two that were found later, Cu on Mo₂C and Ag on Ti₂SnC, were missed by 0.1 and 0.2 J/m². The second was calculated to wet fully, so its value is just twice silver's surface energy. The other structures are unchecked, as are films of Sb, Bi and compounds.", "properties": {"work of adhesion": {"bar": "missed, with an error in a change of 1.30 J/m² where at most 0.45 was allowed, on 4 independent changes where 8 were needed", "least_change_taken_as_resolved": "1.5 J/m²"}}}, "warnings": ["This face's ending names its highest atoms, or an ionic crystal's highest cation, which needn't make up its whole outer plane."], "work_of_adhesion_J_per_m2": 1.03, "work_to_part_J_per_m2": 2.09, "work_to_part_before_sides_relax_J_per_m2": 2.56, "work_to_part_by_PET_MAD_J_per_m2": 1.6, "given_back_as_sides_relax_J_per_m2": {"film": 0.13, "ceramic": 0.34}, "contact_angle_degrees": 0, "metal_surface_energy_J_per_m2": 0.52, "ceramic_surface_energy_mean_of_both_faces_J_per_m2": 2.89, "first_layer_above_highest_ceramic_atom_angstrom": 2.21, "first_layer_to_nearest_ceramic_atom": {"In–Mo": {"least_angstrom": 2.93, "mean_angstrom": 3.02, "film_atoms": 6, "film_atoms_near_the_least": 6, "near_means_within_angstrom": 0.35}, "In–N": {"least_angstrom": 2.27, "mean_angstrom": 2.74, "film_atoms": 6, "film_atoms_near_the_least": 4, "near_means_within_angstrom": 0.35}}, "in_the_top_angstrom_of_a_cell_of_the_bare_face": "4 N and 4 Mo", "area_angstrom2": 55.8, "film_principal_strains": [0.0122, -0.0325], "angle_as_laid_between_film_shortest_in_plane_bond_and_face_shortest_repeat_degrees": 30.4, "k_mesh": [5, 3, 1], "crystals": ["MoN is indexed in P63mc, with a = 5.723 Å, c = 5.630 Å, as DFT relaxed it. It started from the Crystallography Open Database's entry 1532798, which PET-MAD relaxed first."], "structure_relaxed_by_PET_MAD": {"cell_angstrom": [[0.0, 5.63, 0.0], [-9.913, 0.0, 0.0], [0.0, 0.0, 29.791]], "elements": ["Mo", "Mo", "N", "N", "N", "N", "Mo", "Mo", "Mo", "N", "N", "N", "Mo", "Mo", "N", "Mo", "Mo", "Mo", "N", "N", "N", "N", "Mo", "Mo", "N", "N", "N", "Mo", "Mo", "Mo", "Mo", "N", "Mo", "Mo", "N", "N", "N", "N", "Mo", "Mo", "N", "N", "Mo", "N", "Mo", "Mo", "Mo", "N", "In", "In", "In", "In", "In", "In", "In", "In", "In", "In", "In", "In", "In", "In", "In", "In", "In", "In", "In", "In", "In", "In", "In", "In"], "positions_angstrom": [[-7.475, 2.851, 6.731], [-2.439, 0.038, 6.731], [-3.948, 1.352, 6.703], [-5.965, 4.166, 6.704], [-2.324, 4.293, 5.5], [-7.59, 1.477, 5.5], [-7.416, 0.028, 6.699], [-2.496, 2.845, 6.699], [-4.79, 2.734, 7.994], [-6.64, 1.51, 8.051], [-3.273, 4.325, 8.051], [-8.922, 4.244, 6.776], [-9.874, 0.001, 8.04], [-0.04, 2.817, 8.04], [-0.991, 1.43, 6.777], [-5.124, 5.549, 7.994], [-2.546, 2.806, 9.38], [-7.367, 5.621, 9.38], [-9.088, 1.361, 9.497], [-0.826, 4.176, 9.497], [-5.782, 4.176, 9.498], [-4.131, 1.361, 9.498], [-2.41, 5.621, 9.615], [-7.503, 2.806, 9.615], [-1.655, 1.527, 10.884], [-8.255, 4.34, 10.886], [-3.29, 4.165, 10.899], [-9.793, 2.823, 10.878], [-4.938, -0.025, 10.886], [-4.976, 2.792, 10.879], [-0.117, 5.637, 10.876], [-6.619, 1.352, 10.896], [-7.514, 2.828, 12.319], [-2.402, 0.012, 12.312], [-4.104, 1.371, 12.33], [-5.806, 4.18, 12.334], [-0.817, 4.183, 12.345], [-9.093, 1.364, 12.343], [-7.37, 5.626, 12.496], [-2.531, 2.81, 12.503], [-6.59, 1.507, 13.72], [-8.311, 4.214, 13.638], [-4.826, 2.862, 13.658], [-3.318, 4.322, 13.724], [0.001, 0.009, 13.759], [-9.908, 2.823, 13.755], [-5.074, 0.051, 13.658], [-1.589, 1.397, 13.637], [-2.06, 4.245, 15.58], [-4.251, 7.064, 16.131], [-5.654, 4.247, 16.13], [-7.851, 7.05, 15.578], [-8.729, 4.232, 16.093], [-1.179, 7.056, 16.1], [-2.544, 9.867, 18.578], [-4.028, 7.055, 19.029], [-5.806, 9.865, 19.032], [-7.288, 7.046, 18.56], [-9.136, 9.848, 19.019], [-0.704, 7.031, 19.014], [-0.823, 10.767, 21.592], [-2.475, 7.952, 21.592], [-4.128, 10.767, 21.592], [-5.78, 7.952, 21.592], [-7.432, 10.767, 21.592], [-9.084, 7.952, 21.592], [-2.636, 5.984, 24.291], [-4.288, 8.799, 24.291], [-5.94, 5.984, 24.291], [-7.593, 8.799, 24.291], [-9.245, 5.984, 24.291], [-0.984, 8.799, 24.291]]}, "structure_relaxed_by_DFT": {"cell_angstrom": [[0.0, 5.63, 0.0], [-9.913, 0.0, 0.0], [0.0, 0.0, 29.791]], "elements": ["Mo", "Mo", "N", "N", "N", "N", "Mo", "Mo", "Mo", "N", "N", "N", "Mo", "Mo", "N", "Mo", "Mo", "Mo", "N", "N", "N", "N", "Mo", "Mo", "N", "N", "N", "Mo", "Mo", "Mo", "Mo", "N", "Mo", "Mo", "N", "N", "N", "N", "Mo", "Mo", "N", "N", "Mo", "N", "Mo", "Mo", "Mo", "N", "In", "In", "In", "In", "In", "In", "In", "In", "In", "In", "In", "In", "In", "In", "In", "In", "In", "In", "In", "In", "In", "In", "In", "In"], "positions_angstrom": [[-7.475, 2.851, 6.731], [-2.439, 0.038, 6.731], [-3.948, 1.352, 6.703], [-5.965, 4.166, 6.704], [-2.324, 4.293, 5.5], [-7.59, 1.477, 5.5], [-7.416, 0.028, 6.699], [-2.496, 2.845, 6.699], [-4.79, 2.734, 7.994], [-6.64, 1.51, 8.051], [-3.273, 4.325, 8.051], [-8.922, 4.244, 6.776], [-9.874, 0.001, 8.04], [-0.04, 2.817, 8.04], [-0.991, 1.43, 6.777], [-5.124, 5.549, 7.994], [-2.546, 2.806, 9.38], [-7.367, 5.621, 9.38], [-9.088, 1.361, 9.497], [-0.826, 4.176, 9.497], [-5.782, 4.176, 9.498], [-4.131, 1.361, 9.498], [-2.41, 5.621, 9.615], [-7.503, 2.806, 9.615], [-1.652, 1.528, 10.875], [-8.261, 4.342, 10.875], [-3.3, 4.162, 10.909], [-9.808, 2.819, 10.884], [-4.937, 0.011, 10.91], [-4.975, 2.826, 10.909], [-0.104, 5.634, 10.883], [-6.612, 1.348, 10.908], [-7.487, 2.823, 12.268], [-2.425, 0.007, 12.266], [-4.116, 1.364, 12.341], [-5.795, 4.178, 12.342], [-0.824, 4.207, 12.339], [-9.088, 1.391, 12.338], [-7.382, 5.623, 12.487], [-2.527, 2.806, 12.489], [-6.572, 1.51, 13.706], [-8.335, 4.224, 13.601], [-4.811, 2.854, 13.64], [-3.339, 4.325, 13.706], [0.004, 0.027, 13.726], [-9.914, 2.842, 13.724], [-5.099, 0.04, 13.638], [-1.576, 1.409, 13.601], [-2.078, 4.257, 15.596], [-4.184, 7.034, 16.102], [-5.726, 4.222, 16.102], [-7.832, 7.07, 15.596], [-8.781, 4.251, 16.115], [-1.132, 7.068, 16.116], [-2.543, 9.83, 18.64], [-4.059, 7.011, 18.997], [-5.844, 9.82, 18.996], [-7.365, 7.013, 18.641], [-9.156, 9.819, 19.012], [-0.748, 7.004, 19.014], [-0.81, 10.831, 21.621], [-2.462, 8.017, 21.621], [-4.115, 10.831, 21.621], [-5.767, 8.017, 21.621], [-7.419, 10.831, 21.621], [-9.071, 8.017, 21.621], [-2.623, 6.049, 24.32], [-4.275, 8.864, 24.32], [-5.927, 6.049, 24.32], [-7.58, 8.864, 24.32], [-9.232, 6.049, 24.32], [-0.971, 8.864, 24.32]]}, "work_of_adhesion_is_capped": "The calculated work to part is larger than the metal's own work of cohesion, so the work of adhesion is the latter. The work to part is the interface's, and a margin of under about 0.1 J/m² doesn't settle which would break first.", "run_times": ["search of a film's placings with PET-MAD (72 atoms): 69 s on 16 vCPUs (AMD EPYC).", "r²SCAN+rVV10 relaxation of a slab, 5 runs (24 to 72 atoms): 34 to 449 s each on 16 vCPUs (AMD EPYC, Intel Xeon)."]}